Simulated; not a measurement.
{"formula": "CoPtAsO6", "space_group": "P-31c", "property": "electric field gradients and quadrupole couplings", "method": {"name": "r²SCAN+U (U = 2.3 eV on Co)", "program": "dft", "known_error": "In our tests on 74 crystals, none a known magnet or with a U, 83 quadrupole couplings lay typically 10% from the measured ones, but small ones can be far off, and in four salts with nearly degenerate d orbitals Fe's Mössbauer splittings were mostly 1.6 to 3 times too large."}, "notes": ["The gradients are for atoms at rest. Vzz is the tensor's principal value of largest size. A coupling is the size of eQVzz/h, for the isotope's tabulated quadrupole moment Q (Stone, IAEA, INDC(NDS)-0833, 2021).", "Spin–orbit coupling is left out, which can move the gradients at and beside Pt. In our tests it moved some heavy elements' by next to nothing, and Bi's in Bi₂Se₃ by over half.", "The gradients are those of the magnetic state, whose order, uneven filling of the orbitals or slight distortion can give a site a gradient or an asymmetry that the structure's symmetry forbids. Where it makes a site's atoms differ, the largest is given. An NQR line leaves out the hyperfine field of that order, which would split it.", "The remaining notes are on the crystal's structure and ground state.", "r²SCAN+U can choose the wrong magnetic order, or give one to a crystal that really has none."], "caution": "Some of these results are doubtful; see the notes after them.", "values": {"sites": {"Co": {"Vzz_1e21_V_per_m2": 8.78, "asymmetry": 0.0, "isotope": "59Co", "quadrupole_coupling_size_MHz": 89.2, "highest_NQR_line_MHz": 19.1}, "Pt": {"Vzz_1e21_V_per_m2": null}, "As": {"Vzz_1e21_V_per_m2": 3.31, "asymmetry": 0.0, "Vzz_axis": "along c", "isotope": "75As", "quadrupole_coupling_size_MHz": 24.9, "highest_NQR_line_MHz": 12.4}, "O": {"Vzz_1e21_V_per_m2": -11.8, "asymmetry": 0.41, "isotope": "17O", "quadrupole_coupling_size_MHz": 7.33, "highest_NQR_line_MHz": 2.13}}}, "structure": {"cell": {"a": 4.987, "c": 8.626}, "sites": [["Co", "2b", 0, 0, 0], ["Pt", "2c", "1/3", "2/3", 0.25], ["As", "2d", "2/3", "1/3", 0.25], ["O", "12i", 0.021, 0.3615, 0.6329]], "relaxed_in": "r²SCAN+U (U = 2.3 eV on Co)", "starting_structure": "a calculated one from the Alexandria database"}, "ground_state": {"method": "r²SCAN+U", "program": "dft", "energy_above_hull_meV_per_atom": 41, "magnetic_order": "ferromagnetic", "kind_of_order_is_decided_in_this_method": false}, "notes_on_the_results": {"notes": ["In 10²¹ V/m², Vzz comes out as +3.29 (asymmetry 0.00) at Pt. That isn't given as a value, since it's what is left of large parts that cancel, on which our codes have disagreed.", "By Löwdin's projections, As's p orbital along the axis of Vzz holds 0.64 electrons, and the two across it 0.67 each on average. These counts move charge from anions to cations, so they compare only between sites with like neighbours, and to about 0.03 electron. In our tests an imbalance of under 0.2 electron followed the gradient poorly.", "At Co and O, a coarser mesh of k-points may change the gradient by up to a quarter, or by 0.04 × 10²¹ V/m² where it is small.", "The remaining notes are on the crystal's structure and ground state.", "The magnetic order is undecided, since the lowest states are too close to rank with confidence.", "The Co ions lie on a symmetry axis and, by a rough count from the net moment, may have their d level partly filled. Uniform strains that split it led to no clearly lower state, but no run started from a Jahn–Teller distortion that alternates from ion to ion. So r²SCAN+U could have missed a gap that needs such a distortion, or an order of the orbitals or charges.", "The electrons with a U may settle in several states, and this is the lowest that a search found in this cell.", "The crystal comes out as a metal with its U, which suits insulators: a U favours moments, and an order of charges or orbitals that would open a gap can be missed.", "Spin–orbit coupling takes the ground state's density of states at the Fermi level from 0.35 to 0.42 per eV per atom."]}, "run_times": {"this_property": ["r²SCAN+U single point with electric field gradients, 2 runs (18 atoms, spin-polarised): 28 s (600 k-points) and 51 s (1,296 k-points) on 16 vCPUs (AMD EPYC).", "r²SCAN+U single point (18 atoms, 768 k-points, spin-polarised): 50 s on 16 vCPUs (AMD EPYC).", "Together these used 34 vCPU-minutes."]}}